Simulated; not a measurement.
{"formula": "Tm3Cu4Si4", "space_group": "Immm", "property": "plasma frequency and Fermi velocity", "method": {"name": "r²SCAN", "program": "Our DFT code and BoltzTraP2 26.3.1", "known_error": "In our tests on 28 metals, its plasma frequencies missed the measured ones by 13% in the median and were mostly too high, most of all in the magnets Fe and FeSn, at 1.7 and 2.6 times the measured."}, "notes": ["BoltzTraP2 interpolated the bands from 520 irreducible k-points. The sums over the Fermi surface are at 300 K, without spin–orbit coupling. The plasma frequency is Drude's, unscreened. All electrons are taken to have one mean free path λ, which isn't calculated. Correlations that make electrons heavier are left out.", "The remaining notes are on the crystal's structure and ground state.", "Tm is calculated as trivalent, with its 4f electrons held in the core, so their moment and levels are left out. Its PAW file is pslibrary's, regenerated with an added f projector that was set by agreement with VASP."], "values": {"plasma_frequency_eV": 3.27, "rms_fermi_velocity_1e5_m_per_s": 5.79, "resistivity_times_mean_free_path_1e-16_ohm_m2": 28.9, "lowest_plasma_frequency_eV": 2.51, "highest_plasma_frequency_eV": 4.07, "resistivity_times_mean_free_path_along_best_axis_1e-16_ohm_m2": 20.7, "resistivity_times_mean_free_path_along_worst_axis_1e-16_ohm_m2": 47.4}, "structure": {"cell": {"a": 4.069, "b": 6.466, "c": 13.468}, "sites": [["Tm", "2a", 0, 0, 0], ["Tm", "4j", 0.5, 0, 0.3705], ["Cu", "8l", 0, 0.3086, 0.3304], ["Si", "4h", 0, 0.1856, 0.5], ["Si", "4i", 0, 0, 0.2162]], "relaxed_in": "r²SCAN", "starting_structure": "a calculated one from the Materials Project"}, "ground_state": {"method": "r²SCAN", "program": "our DFT code", "energy_above_hull_meV_per_atom": 0, "magnetic_order_without_4f_moments": "none"}, "notes_on_the_results": {"notes": ["The plasma frequency is 4.07 eV along a, 3.05 along b and 2.51 along c, with a root mean square of 3.27.", "The resistivity times λ is 20.7 × 10⁻¹⁶ Ω m² along a, 29.1 along b and 47.4 along c, with a harmonic mean of 28.9."]}, "run_times": {"this_property": ["Our DFT code, r²SCAN single point with band energies, 5 runs (11 atoms, 240 k-points): from 7 s (bands at 77 k-points) to 18 s (bands at 520 k-points) on 16 vCPUs (AMD EPYC), summing to 68 s.", "BoltzTraP2, band interpolation and Boltzmann transport, 3 runs (11 atoms, 4 bands): from 2 s (77 irreducible k-points) to 3 s (520 irreducible k-points) on 4 vCPUs (AMD EPYC), summing to 8 s.", "Together these used 19 vCPU-minutes."]}}